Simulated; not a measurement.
{"formula": "VP2", "space_group": "C2/m", "property": "relaxed structure and formation energy", "method": {"name": "r²SCAN", "program": "dft", "known_error": "On compounds other than oxides and halides in our tests, it missed measured formation enthalpies by 0.06 eV per atom and volumes by 1.6% on average. Its competing phases and elements may have used any of our builds. Put on one zero, their energies agreed within 0.13 meV per atom in nine of ten, but about one magnetic run in fifty ended in another state."}, "notes": ["A learned potential took the relaxation's first steps, and DFT finished it. No distortion of lower symmetry was looked for, except any that an order of spins or orbitals brings, so the crystal may be unstable against one.", "The hull is built from a list of measured and predicted phases of these elements, in the same method. Most of those were relaxed by a learned potential and then loosely by DFT, which in a few left the potential's cell as it was.", "In our tests the cohesive energies of 22 transition metals missed by 0.4 eV per atom on average, and a compound carries its elements' errors in proportion.", "The states at the Fermi level are averaged over about 0.1 eV.", "A label such as P1 counts that element's sites, in the structure's order.", "The formation energy is relative to bcc V and black P (measured enthalpies usually start from red P or else from white P, which lies higher)."], "structure": {"cell": {"a": 8.41, "b": 3.111, "c": 7.157, "beta": 119.19}, "sites": [["V", "4i", 0.1564, 0, 0.1983], ["P", "4i", 0.1428, 0, 0.5302], ["P", "4i", 0.3992, 0, 0.0968]], "relaxed_in": "r²SCAN", "before_relaxation": {"source": "a calculated one from the Materials Project", "space_group": "C2/m", "cell": {"a": 8.411, "b": 3.115, "c": 7.155, "beta": 119.25}, "sites": [["V", "4i", 0.1565, 0, 0.1984], ["P", "4i", 0.1423, 0, 0.5303], ["P", "4i", 0.3995, 0, 0.097]]}}, "values": {"formation_energy_eV_per_atom": -0.66, "energy_above_hull_meV_per_atom": 0, "cohesive_energy_eV_per_atom": 4.47, "band_gap_eV": 0.0, "states_at_fermi_level_per_eV_per_atom": 0.11, "unenhanced_sommerfeld_coefficient_mJ_per_K2_per_mol_of_atoms": 0.25, "density_g_per_cm3": 4.59, "volume_Å3_per_atom": 13.62, "magnetic_order": "none", "dimensions_of_bonding": 3, "is_polar": false, "nearest_neighbours_Å": {"P–P": 2.22, "V–P": 2.42}, "neighbours": {"V": "8 P at 2.42 to 2.48 Å and 3 V (1 at 2.77 and 2 at 3.11 Å)", "P1": "3 P (1 at 2.22 and 2 at 2.57 Å) and 3 V (2 at 2.42 and 1 at 2.43 Å)", "P2": "5 V (2 at 2.47 and 3 at 2.48 Å) and 3 P (1 at 2.66 and 2 at 2.69 Å)"}, "lowest_mixture_of_other_formulas": [{"formula": "VP4", "space_group": "C2/c", "share_of_atoms": 0.556, "formation_energy_eV_per_atom": -0.446, "structure_is_from": "the Materials Project"}, {"formula": "VP", "space_group": "P6_3/mmc", "share_of_atoms": 0.444, "formation_energy_eV_per_atom": -0.918, "structure_is_from": "the Materials Project"}], "energy_above_that_mixture_meV_per_atom": -4}, "measured": ["Measured: density 4.557 g/cm³ (X-ray)."], "notes_on_the_results": {"notes": ["Through its 8 P, V shares faces with 3 V, edges with 6 V, and corners with 4 V.", "Learned potentials relaxed some other structures of this formula and put them higher, and DFT didn't calculate them. The nearest is in space group I4/mcm, and is estimated to lie about 105 meV per atom higher.", "The relaxed crystal is itself among the listed phases, one from the Materials Project, and the Materials Project or the COD lists a sample in its space group.", "No lower state came from starting with parallel spins.", "It has no gap, as the valence and conduction bands overlap, by at least 0.32 eV."]}, "run_times": {"relaxation_and_ground_state": ["r²SCAN single point, 5 runs (6 atoms): from 8 s (108 k-points, spin-polarised) to 14 s (1,080 k-points) on 4 vCPUs (AMD EPYC), summing to 54 s.", "r²SCAN relaxation (6 atoms, 480 k-points, 6 steps): 8 s on 16 vCPUs (AMD EPYC).", "r²SCAN single point with band energies, 2 runs (6 atoms, 675 k-points): 8 s (bands at 733 k-points) and 19 s (bands at 2,483 k-points) on 16 vCPUs (AMD EPYC).", "r²SCAN single point with band energies, 2 runs (6 atoms, 675 k-points): 9 s (bands at 30 k-points) and 10 s (bands at 34 k-points) on 4 vCPUs (AMD EPYC).", "Together these used 14 vCPU-minutes."]}}